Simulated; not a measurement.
{"formula": "V5Pd4Pt", "space_group": "P4/mmm", "property": "altermagnetism and spin splitting", "method": {"name": "r²SCAN", "program": "dft", "known_error": "Its classing of a given order agreed with a second analysis for all 137 antiferromagnets in our tests, so it is as sure as the calculated order and structure."}, "notes": ["In the calculated order, spins are opposed in all of the V1–V1 pairs at 2.71 Å and in all of the V2–V2 pairs at 2.71 Å. An element's sites are numbered as they come in the structure. The real crystal's pattern can be another.", "The values leave out spin–orbit coupling.", "The remaining notes are on the crystal's structure and ground state.", "r²SCAN can give a metal moments that are too large, or that the real one lacks, and can choose the wrong order."], "values": {"is_altermagnet": false, "largest_spin_moment_within_a_sphere_μB": 1.38}, "structure": {"cell": {"a": 2.714, "c": 19.331}, "sites": [["V", "1a", 0, 0, 0], ["V", "2g", 0, 0, 0.1998], ["V", "2g", 0, 0, 0.4001], ["Pd", "2h", 0.5, 0.5, 0.1], ["Pd", "2h", 0.5, 0.5, 0.3], ["Pt", "1d", 0.5, 0.5, 0.5]], "relaxed_in": "r²SCAN", "starting_structure": "a calculated one from the Alexandria database"}, "ground_state": {"method": "r²SCAN", "program": "dft", "energy_above_hull_meV_per_atom": 81, "magnetic_order": "antiferromagnetic"}, "notes_on_the_results": {"notes": ["It isn't an altermagnet, since a translation takes one spin's atoms to the other's, which makes the two spins' bands the same at every k-point. None of the orders that were searched is one."]}}